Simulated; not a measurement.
{"formula": "Nd3FeO6", "space_group": "Cmc2_1", "property": "Bader charges", "method": {"name": "r²SCAN+U (U = 2.5 eV on Fe), with Bader's analysis of the density", "program": "our DFT code", "known_error": "In our tests on ten compounds of lanthanides with 4f in the core, our DFT code's charge on the lanthanide was 0.03 to 0.08 e higher than VASP's, and no other element's differed by more."}, "notes": ["A Bader charge is not an oxidation state: in a salt it's usually smaller, and in an alloy it also counts how the atoms share the space.", "Our own script averages the atoms' charges, and gives any maximum of the density on a bond between two like atoms of a non-metal or metalloid to those atoms.", "The remaining notes are on the crystal's structure and ground state.", "Nd is calculated as trivalent, with its 4f electrons held in the core, so their moment and levels are left out. Its PAW file is pslibrary's, regenerated with an added f projector that was set by agreement with VASP.", "In our tests on oxides, the gap in r²SCAN with a U missed measured ones by 0.5 eV on average, and was about as often too wide as too narrow.", "r²SCAN+U can choose the wrong magnetic order, or give one to a crystal that really has none."], "structure": {"cell": {"a": 9.221, "b": 11.562, "c": 5.634}, "sites": [["Nd", "4a", 0, 0.104, 0], ["Nd", "8b", 0.1926, 0.394, 0.0438], ["Fe", "4a", 0, 0.3082, 0.5759], ["O", "4a", 0, 0.2842, 0.2442], ["O", "4a", 0, 0.4586, 0.7152], ["O", "8b", 0.1544, 0.2393, 0.7469], ["O", "8b", 0.1598, 0.0132, 0.2731]], "relaxed_in": "r²SCAN+U (U = 2.5 eV on Fe)", "starting_structure": "a calculated one from the Materials Project"}, "values": {"mean_charges_e": {"Nd": 2.19, "Fe": 1.73, "O": -1.39}, "mean_basin_volumes_Å3": {"Nd": 16.7, "Fe": 10.3, "O": 15.0}}, "ground_state": {"method": "r²SCAN+U", "program": "our DFT code", "energy_above_hull_meV_per_atom": 9, "magnetic_order_without_4f_moments": "ferromagnetic"}, "run_times": {"this_property": ["Our DFT code, r²SCAN+U single point with Bader charges (20 atoms, 128 k-points, spin-polarised): 30 s on 16 vCPUs (AMD EPYC)."]}}